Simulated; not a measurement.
{"formula": "CsLi2PuBr6", "space_group": "R3", "property": "magnetic ground state among collinear orders", "method": {"name": "r²SCAN+rVV10", "program": "dft", "known_error": "On compounds of Ce, Yb and the actinides in our tests, it told rightly whether a magnet has a net moment or is an antiferromagnet in 29 of 41, and gave moments to 30 of 43 that have no magnetic order."}, "notes": ["The moments are spins alone, and a site's is that within a sphere whose radius is about 0.4 of its atom's shortest bond.", "The values with spin–orbit coupling rest on a further run, with no atom moved and the spins started along c. All the others leave it out. A small change in an actinide's spin doesn't show that the coupling matters little.", "A partly filled 5f shell has several states in r²SCAN, and a calculation can end in one that is up to 0.1 eV per atom above the lowest, with another gap and another ranking of the magnetic orders.", "The moments on plutonium are the spins alone, without the orbital moment, which opposes the spin and is usually as large or larger. The real moments on plutonium, and their order, may be quite different, or they may vanish. With five 5f electrons plutonium's real moment is about 1 μB at most, and with six it is zero, so a larger spin here doesn't mean a larger real moment.", "r²SCAN puts the filled 5f levels of plutonium too high and the empty ones too low, so the real gap may be much wider than r²SCAN's, as it was by 1.5 to 2 eV in our tests of three dioxides.", "With spin–orbit coupling a gap in r²SCAN+rVV10 is usually too narrow, so it needn't be nearer the real one than the gap without."], "caution": "Some of these results are doubtful; see the notes after them.", "values": {"magnetic_order": "ferromagnetic", "kind_of_order_is_decided_in_this_method": false, "net_moment_μB_per_formula_unit": 5.0, "magnetisation_T": 0.19, "site_moments_μB": {"Pu": 4.81}, "with_spin_orbit": {"sizes_of_spin_moments_μB": {"Pu": 4.64}, "net_spin_moment_μB_per_formula_unit": 4.86}, "without_it_on_the_same_k_points": {"sizes_of_spin_moments_μB": {"Pu": 4.81}, "net_spin_moment_μB_per_formula_unit": 5.0}, "list_of_orders_from_another_structure_or_filling": [{"order": "spins opposed in 2/3 of the Pu–Pu pairs at 7.29 Å and 2/3 at 7.83 Å", "energy_meV_per_magnetic_atom": -33}, {"order": "spins opposed in 2/3 of the Pu–Pu pairs at 7.29 Å and 1/3 at 7.83 Å", "energy_meV_per_magnetic_atom": -33}, {"order": "spins opposed in 2/3 of the Pu–Pu pairs at 7.29 Å and half at 7.83 Å", "energy_meV_per_magnetic_atom": -33}, {"order": "parallel spins", "energy_meV_per_magnetic_atom": 0}]}, "structure": {"cell": {"a": 7.334, "c": 19.552}, "sites": [["Cs", "3a", 0, 0, 0], ["Li", "3a", 0, 0, 0.2305], ["Li", "3a", 0, 0, 0.7439], ["Pu", "3a", 0, 0, 0.5469], ["Br", "9b", 0.0245, 0.327, 0.8174], ["Br", "9b", 0.1312, 0.7948, 0.3134]], "relaxed_in": "r²SCAN+rVV10", "starting_structure": "a calculated one from the Alexandria database"}, "ground_state": {"method": "r²SCAN+rVV10", "program": "dft", "energy_above_hull_meV_per_atom": 61}, "notes_on_the_results": {"notes": ["By their coarse meshes of k-points, the list's energies can be several meV off.", "Started from a learned potential's guess instead, DFT relaxes the crystal into another form, with space group R-3 and 36.36 Å³ per atom, which is 13 meV per atom lower, and which the energy above the hull doesn't count. That form is ferromagnetic, with moments of up to 4.80 μB within atomic spheres.", "The magnetic order is undecided, since the lowest states are too close to rank with confidence. One of them has opposed spins and no net moment, and the values are for another.", "This is the lowest state found from five collinear starts. The list's distances and energies, per Pu, are from rougher runs with fewer k-points, on the structure to which parallel spins first relaxed. With the two compared states relaxed and with the full k-points, the best other state lies 0.1 meV per Pu higher. The list leaves out further states, from +0.4 up.", "Parallel spins gain 45 meV per Pu by a distortion that changes the crystal's symmetry, to which an opposed order led, and the comparison allows for that. Much of that gain may come from another filling of the f orbitals, and not from the atoms' moves.", "A distortion to a lower symmetry strains the crystal by up to 0.4% and shifts atoms by up to 0.04 Å, which is averaged out in the structure that is given. Before that averaging, Pu has 6 Br at 2.87 to 2.94 Å.", "The list is from before parallel spins gained 45 meV per Pu, so its differences hold much of that gain, and aren't couplings of the spins."]}}